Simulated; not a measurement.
{"formula": "LaAgZn11", "space_group": "C2/m", "property": "electric field gradients and quadrupole couplings", "method": {"name": "r²SCAN", "program": "dft", "known_error": "In our tests on 74 crystals, 83 quadrupole couplings of various elements lay typically 10% from the measured ones, and within 25% four times in five, though small ones can be far off."}, "notes": ["The gradients are for atoms at rest. Vzz is the tensor's principal value of largest size. A coupling is the size of eQVzz/h, for the isotope's tabulated quadrupole moment Q (Stone, IAEA, INDC(NDS)-0833, 2021). A site's number counts its element's sites in the structure's order.", "At Ag, Zn1, Zn2, Zn3 and Zn4, a coarser mesh of k-points may change the gradient by up to a quarter, or by 0.04 × 10²¹ V/m² where it is small."], "values": {"sites": {"La": {"Vzz_1e21_V_per_m2": 5.17, "asymmetry": 0.5, "Vzz_axis": "along a", "isotope": "139La", "quadrupole_coupling_size_MHz": 25.7, "highest_NQR_line_MHz": 5.37}, "Ag": {"Vzz_1e21_V_per_m2": 1.37, "asymmetry": 0.74}, "Zn1": {"Vzz_1e21_V_per_m2": 2.18, "asymmetry": 0.63, "isotope": "67Zn", "quadrupole_coupling_size_MHz": 6.43, "highest_NQR_line_MHz": 1.81}, "Zn2": {"Vzz_1e21_V_per_m2": -1.52, "asymmetry": 0.41, "isotope": "67Zn", "quadrupole_coupling_size_MHz": 4.48, "highest_NQR_line_MHz": 1.3}, "Zn3": {"Vzz_1e21_V_per_m2": 1.75, "asymmetry": 0.36, "isotope": "67Zn", "quadrupole_coupling_size_MHz": 5.17, "highest_NQR_line_MHz": 1.51}, "Zn4": {"Vzz_1e21_V_per_m2": -3.6, "asymmetry": 0.75, "isotope": "67Zn", "quadrupole_coupling_size_MHz": 10.6, "highest_NQR_line_MHz": 2.93}}}, "structure": {"cell": {"a": 5.156, "b": 12.76, "c": 6.849, "beta": 111.76}, "sites": [["La", "2a", 0, 0, 0], ["Ag", "2c", 0, 0, 0.5], ["Zn", "2d", 0, 0.5, 0.5], ["Zn", "4e", 0.25, 0.25, 0], ["Zn", "8j", 0.1063, 0.3854, 0.2242], ["Zn", "8j", 0.1808, 0.1799, 0.3557]], "relaxed_in": "r²SCAN", "starting_structure": "a calculated one from the Alexandria database"}, "ground_state": {"method": "r²SCAN", "program": "dft", "energy_above_hull_meV_per_atom": 49, "magnetic_order": "none"}, "run_times": {"this_property": ["r²SCAN single point with electric field gradients, 2 runs (13 atoms): 19 s (450 k-points) and 33 s (900 k-points) on 16 vCPUs (AMD EPYC)."]}}